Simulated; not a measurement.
{"formula": "Pd6AuIn2", "space_group": "C2/m", "property": "electric field gradients and quadrupole couplings", "method": {"name": "r²SCAN", "program": "our DFT code", "known_error": "These runs use's own PAW data, which differ from the ground state's."}, "notes": ["The gradients are for atoms at rest. Vzz is the tensor's principal value of largest size. A coupling is the size of eQVzz/h, for the isotope's tabulated quadrupole moment Q (Stone, IAEA, INDC(NDS)-0833, 2021). A site's number counts its element's sites in the structure's order.", "Spin–orbit coupling is left out, which can move the gradients at and beside Au and In. In our tests it moved some heavy elements' by next to nothing, and Bi's in Bi₂Se₃ by over half."], "caution": "Some of these results are doubtful; see the notes after them.", "values": {"sites": {"Pd1": {"Vzz_1e21_V_per_m2": -1.82, "asymmetry": 0.05, "isotope": "105Pd", "quadrupole_coupling_size_MHz": 29.1, "highest_NQR_line_MHz": 8.72}, "Pd2": {"Vzz_1e21_V_per_m2": 2.62, "asymmetry": 0.32, "isotope": "105Pd", "quadrupole_coupling_size_MHz": 41.8, "highest_NQR_line_MHz": 12.3}, "Pd3": {"Vzz_1e21_V_per_m2": -1.56, "asymmetry": 0.05, "isotope": "105Pd", "quadrupole_coupling_size_MHz": 25.0, "highest_NQR_line_MHz": 7.49}, "Au": {"Vzz_1e21_V_per_m2": -2.36, "asymmetry": 0.65, "Vzz_axis": "at 42° to its shortest bond (to Pd)", "isotope": "197Au", "quadrupole_coupling_size_MHz": 31.2, "highest_NQR_line_MHz": 16.7}, "In": {"Vzz_1e21_V_per_m2": -0.45, "asymmetry": 0.5, "isotope": "115In", "quadrupole_coupling_size_MHz": 8.42, "highest_NQR_line_MHz": 1.37}}}, "structure": {"cell": {"a": 7.564, "b": 4.681, "c": 8.311, "beta": 96.09}, "sites": [["Pd", "4i", 0.0041, 0, 0.3336], ["Pd", "4i", 0.3303, 0, 0.5525], ["Pd", "4i", 0.3308, 0, 0.8894], ["Au", "2a", 0, 0, 0], ["In", "4i", 0.3389, 0, 0.2299]], "relaxed_in": "r²SCAN", "starting_structure": "a calculated one from the Alexandria database"}, "ground_state": {"method": "r²SCAN", "program": "our DFT code", "energy_above_hull_meV_per_atom": 50, "magnetic_order": "none"}, "notes_on_the_results": {"notes": ["By Löwdin's projections in our DFT code, Au's d orbitals hold 9.71 electrons, and dxy + dx²−y² − (dxz + dyz)/2 − dz² is 0.00, with z along the axis of Vzz. These counts move charge from anions to cations, so they compare only between sites with like neighbours, and to about 0.03 electron. A positive imbalance makes Vzz more positive, but uneven p orbitals, which aren't counted, often outweigh it.", "The gradient at Pd1, Pd2 and Pd3 is what is left of large parts that cancel. In our repeats of gradients over 0.3 × 10²¹ V/m² that passed our other checks, our DFT code's and VASP's sizes differed by over a quarter at 3 of 36 sites of Pd.", "The gradient at Au is less sure than the known error says. Those of linear gold(I) were 11 to 38% too small, and those of square-planar gold(III) up to 1.9 mm/s off, most of all where the measured one is near zero.", "At Pd1, Pd2, Pd3 and In, a coarser mesh of k-points may change the gradient by up to a quarter, or by 0.04 × 10²¹ V/m² where it is small."]}, "run_times": {"this_property": ["Our DFT code, r²SCAN single point with electric field gradients (9 atoms, 2,888 k-points): 42 s on 16 vCPUs (Intel Xeon).", "Our DFT code, r²SCAN single point with electric field gradients on a coarser k-mesh as a check (9 atoms, 1,296 k-points): 51 s on 4 vCPUs (Intel Xeon).", "Our DFT code, r²SCAN single point (9 atoms, 605 k-points): 13 s on 16 vCPUs (AMD EPYC).", "Together these used 18 vCPU-minutes."]}}